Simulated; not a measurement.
{"formula": "AgPdRhO4", "space_group": "Imma", "property": "refractive index and optical absorption", "method": {"name": "r²SCAN by independent particles, moved to HSE06's gap, without excitons, local fields, phonons or spin–orbit coupling", "program": "dft"}, "notes": ["The onsets share the error of HSE06's gap. In our tests on 13 compounds of Ru, Rh or Os without moments, to which it gave under 2.3 eV, HSE06's gap was always wider than the measured one, by 0.35 eV on average.", "Coordinates of k are in the reciprocal axes of the conventional cell.", "The remaining notes are on the crystal's structure and ground state.", "r²SCAN puts Cu's and Ag's filled d levels too high, so such a compound's gap is typically 0.8 to 1.5 eV too narrow, and can close."], "caution": "Some of these results are doubtful; see the notes after them.", "structure": {"cell": {"a": 6.246, "b": 6.291, "c": 8.769}, "sites": [["Ag", "4e", 0, 0.25, 0.6283], ["Pd", "4a", 0, 0, 0], ["Rh", "4c", 0.25, 0.25, 0.25], ["O", "8h", 0, 0.0427, 0.2299], ["O", "8i", 0.2096, 0.25, 0.0187]], "relaxed_in": "r²SCAN", "starting_structure": "a calculated one from the Alexandria database"}, "values": {"refractive_index_at_long_wavelengths": 3.38, "electronic_permittivity": 11.4, "refractive_index_at_589_nm": 4.13, "refractive_index_at_589_nm_by_polarisation": {"along a": 3.68, "along b": 3.8, "along c": 4.85}, "birefringence_at_long_wavelengths": 0.157, "birefringence_at_589_nm": 1.173, "abbe_number": null, "onset_of_direct_absorption_at_1_per_μm_eV": 1.26, "onset_above_band_gap_eV": 0.05, "onset_of_direct_absorption_at_10_per_μm_eV": 1.51, "direct_absorption_at_589_nm_per_μm": 29, "efficiency_of_an_ideal_solar_cell_0.5_μm_thick_by_direct_absorption_percent": 31.0}, "ground_state": {"method": "r²SCAN", "program": "dft", "energy_above_hull_meV_per_atom": 43, "magnetic_order": "none"}, "notes_on_the_results": {"notes": ["The shift to HSE06's gap, of 0.91 eV, is probably set by d or f levels. It would then be false for the other transitions, and this spectrum far from the real one.", "Every transition is moved up by 0.91 eV, which makes the least direct gap 1.26 eV, as in HSE06. The band gap in HSE06 is 1.21 eV, and without phonons nothing is absorbed between the two.", "The transition across r²SCAN's least direct gap, at the zone-boundary point k = (0, 0, 1), is weak: its Kane energy 2|p|²/m is 0.24 eV, as a mean over polarisations (0.00 along a, 0.11 along b and 0.61 along c). That is summed over the 2 transitions within about 0.03 eV of the lowest. No transition at that point up to 3.0 eV higher has a mean Kane energy of 1 eV.", "Some polarisation reaches 1 per μm at 1.26 eV, and at 1.48 eV all of them do, a spread of 0.22 eV. By axis, it is first reached at 1.48 eV along a, 1.44 eV along b and 1.26 eV along c.", "Up to 8 eV, the mean ε₂, smoothed, has peaks of 14 at 2.2 eV, 8.0 at 3.6 eV, 6.2 at 5.7 eV and 6.3 at 7.2 eV.", "Light of 589 nm lies above the direct gap, so the index there is the real part of a complex one, which we haven't tested and which can change fast with the wavelength. The mean index doesn't rise from 656 nm to 486, where it is 3.62 and 3.07, so it has no Abbe number.", "Sunlight (AM1.5G) offers 39.4 mA/cm² above the band gap of 1.21 eV, of which a film 500 nm thick on a mirror, with no reflection at its front, absorbs 36.8. With only the radiative loss of a perfect absorber with that gap, a film's efficiency would be 31.0%. That is as uncertain as the absorption near the edge.", "The shift exceeds the gap that it corrects, so the strength of the absorption near the edge is uncertain."], "on_the_method": {"known_error": "In our test on pyrite, in which so large a shift was set by d levels, this method put the edge of absorption over 1 eV too high."}}, "run_times": {"this_property": ["HSE06 single point with band energies (14 atoms, 108 k-points, bands at 7 k-points): 36 s on 16 vCPUs (AMD EPYC).", "r²SCAN single point with independent-particle optics, 2 runs (14 atoms, 192 k-points): 20 s (1 k-point for the optics, 37 empty bands) and 9.5 min (60 empty bands) on 4 vCPUs (AMD EPYC).", "Together these used 49 vCPU-minutes."]}}